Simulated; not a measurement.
{"series": "Ru(C6H6)(chd)* → Ru(chd)* + C6H6* (chd is 1,3-cyclohexadiene, C6H8) (C6H6 is benzene, C6H6) on Ru(10-15)", "what_changes": "the layer that covers the face", "about": "These values are gathered from the members' own records, and the series may have further members that aren't given here. A pair of members is compared in the methods that have both. The methods disagree on it if two put it in opposite orders, each by more than any stated margin, and it's otherwise too close to tell if one is within that margin. Signs are counted likewise. A percentage is null where the mean size is within the margin. Agreement between methods doesn't show that they're right.", "quantities": [{"quantity": "the top above the free molecule, in eV", "methods_and_checks": ["Plane-wave PAW DFT. rev-vdW-DF2 made the structures and vibrations, from starts that learned potentials proposed, and r²SCAN+rVV10, optB88-vdW and RPBE are single points on those structures. optB88-vdW is close kin to rev-vdW-DF2, so their agreement shows little. RPBE has no dispersion, so it binds large fragments too weakly, to the slab and to each other. A star marks what is adsorbed. Energies are electronic, with no zero-point energy unless they say so. PET-MAD ran with D3 dispersion. A covered cell keeps its whole layer, and no barrier to getting through that is counted. Against 15 barriers of small molecules on Ru, Rh, Ir and NiAl, derived from measurements (three are those of functionals that match molecular beams, one of them RPBE), the mean absolute error was 0.41 eV (46% of the mean size) in rev-vdW-DF2, 0.50 (55%) in r²SCAN+rVV10, 0.35 (39%) in optB88-vdW and 0.16 (18%) in RPBE. On average rev-vdW-DF2 put the 7 from the gas 0.56 eV (77%) too low, the 5 splittings on the surface 0.29 eV (31%) too low and the 3 recombinations 0.28 eV (22%) too high. In rev-vdW-DF2, 29 differences between them of over 0.2 eV (0.87 on average) were 58% off, and 86% had the right sign. So rev-vdW-DF2 missed our pass mark (0.2 eV and 25%, with differences under 50% off and 85% right in sign). RPBE met it. Trends between faces are barely tested. No measured case had a halogen, a precursor or a large ligand, or was on Mo or a silicide. That check is of clean faces. Among spectators only two values were checked, water's binding among O on Ru and CO's barrier to burning among O on Rh (with 0.44 of a layer, against the measured 0.5), and the mean absolute error was 0.18 eV (20% of the mean size) in rev-vdW-DF2, 0.33 (37%) in r²SCAN+rVV10, 0.18 (21%) in optB88-vdW and 0.27 (30%) in RPBE. These are too few for a pass."], "members": [{"member": "chd*, 2 in the cell, or 1.2 a nm² (chd is 1,3-cyclohexadiene, C6H8)", "note": "The reactants are still whole on both sides of this saddle, so it only changes how they're bound. Its own record lists doubts.", "rev-vdW-DF2": -3.06, "r²SCAN+rVV10": -3.52, "optB88-vdW": -2.9, "RPBE": 0.0}, {"member": "CO*, 10 in the cell, or 5.9 a nm²", "note": "Its own record lists doubts.", "rev-vdW-DF2": -3.38, "r²SCAN+rVV10": -3.94, "optB88-vdW": -3.28, "RPBE": 0.51}, {"member": "NH*, 10 in the cell, or 5.9 a nm²", "note": "Its own record lists doubts. ", "rev-vdW-DF2": -1.59, "r²SCAN+rVV10": -2.06, "optB88-vdW": -1.56, "RPBE": 1.27}, {"member": "O*, 10 in the cell, or 5.9 a nm²", "note": "Its own record lists doubts. ", "rev-vdW-DF2": -2.93, "r²SCAN+rVV10": -3.3, "optB88-vdW": -2.96, "RPBE": 0.09}, {"member": "H*, 20 in the cell, or 11.8 a nm²", "note": "Its own record lists doubts.", "rev-vdW-DF2": -2.3, "r²SCAN+rVV10": -2.76, "optB88-vdW": -2.05, "RPBE": 0.68}], "agreement": {"margin": 0.05, "all methods but RPBE": {"on_each_member's_sign": {"agree": 5, "disagree": 0}, "on_each_pair's_order": {"agree": 9, "disagree": 1}}, "all methods": {"on_each_member's_sign": {"agree": 0, "disagree": 4, "too_close_to_tell": 1}, "on_each_pair's_order": {"agree": 7, "disagree": 3}}, "r²SCAN+rVV10 against rev-vdW-DF2": {"on_each_member's_sign": {"agree": 5, "disagree": 0}, "on_each_pair's_order": {"agree": 10, "disagree": 0}, "mean_difference": -0.464, "mean_absolute_difference_as_percent_of_the_mean_size": 17.5, "mean_absolute_difference_in_changes_between_members_as_percent_of_their_mean_size": 9.0}, "optB88-vdW against rev-vdW-DF2": {"on_each_member's_sign": {"agree": 5, "disagree": 0}, "on_each_pair's_order": {"agree": 9, "disagree": 1}, "mean_difference": 0.102, "mean_absolute_difference_as_percent_of_the_mean_size": 4.3, "mean_absolute_difference_in_changes_between_members_as_percent_of_their_mean_size": 15.9}, "RPBE against rev-vdW-DF2": {"on_each_member's_sign": {"agree": 0, "disagree": 4, "too_close_to_tell": 1}, "on_each_pair's_order": {"agree": 8, "disagree": 2}, "mean_difference": 3.16, "mean_absolute_difference_as_percent_of_the_mean_size": 119.2, "mean_absolute_difference_in_changes_between_members_as_percent_of_their_mean_size": 49.3}}}]}